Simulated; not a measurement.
{"title": "Selective deposition: the packing of a layer of pyridine on bare Mo(110)", "series": [{"series": "Selective deposition: a layer of pyridine on each surface", "what_changes": "the surface"}, {"series": "Selective deposition: a layer of each inhibitor on bare Mo(110)", "what_changes": "the inhibitor"}], "layer": "a layer of C₅H₄N from pyridine, held by N–Mo and C–Mo bonds", "equation": "pyridine → C₅H₄N* + ½ H₂", "notation": "A star marks what is bound to the surface.", "method": {"slab": "The slab was cut from the bulk crystal, with 4 atomic layers. The lowest 2 are held at the bulk's places. Its pattern was then repeated in a wider cell. For this record DFT relaxed all but the 44 held atoms of the slab's 88 (Mo₈₈), in a periodic cell of 12.96 by 13.34 Å at 117° (1.54 nm²) that is 25 Å high.", "dft": "Plane-wave PAW DFT, with a cutoff of 510 eV (around which the plane waves fade out), a 2×2 mesh of k-points shifted from Γ by 0.5 and 0.5 of a step, Gaussian smearing of 0.2 eV and a dipole correction. Each gas is one molecule in a box, at the same cutoff. Structures were converged on r²SCAN+rVV10's own forces, nearly always to 0.04 eV/Å, and to 0.1 unless a doubt says otherwise, by our optimiser, in which a learned potential only chooses the next point. Each energy is then a single point with a search for lower electronic states, magnetic ones included. The values in optB88-vdW, rev-vdW-DF2 and RPBE are such single points on r²SCAN+rVV10's structures, and not those methods' own minima or saddles. RPBE has no dispersion term, so can put a state that dispersion binds, as it does a large adsorbed molecule, far too high.", "form": "Its form is the product of a first reaction on the clean face: scission of one of its C–H bonds. Our rule on r²SCAN+rVV10's rates picked it as the likeliest to last, of the forms that were calculated. The hydrogen that it leaves on the face is taken to go as H₂, with no barrier calculated. The fragment may well go on to lose more, which this layer leaves out.", "search": "Molecules were added one at a time, from 789 starts in all, which the potential PET-MAD (PET-MAD-S 1.6, learned from r²SCAN without spin), with D3(BJ) added, relaxed and ranked. The molecules could change their sites, and evenly spaced starts were tried too. The best were also annealed from 450 K with a second learned potential. At each listed coverage DFT took a few steps from the best few of each search, and relaxed the lowest. A lower packing may exist."}, "known_errors": ["This method's transition states missed our check against measurements: r²SCAN+rVV10 put 18 of 19, mostly of small molecules on silicon and metals, lower against the gas than experiments do, and was off by 0.38 eV on average (76% of their mean size, or 3.7 decades in a rate at 250 °C), and rev-vdW-DF2 by 0.30 eV (59%). A second check judged r²SCAN+rVV10's mean errors by pass marks that we fixed beforehand. Its measurements are mostly of small molecules, and its desorptions mostly of weakly bound ones, near 200 K. The 55 free-energy barriers to desorption from metals were 22% off, mostly too high, which passes, but is no better than guessing one value for all (rev-vdW-DF2 was 30% off, mostly too low, and misses). Without Au and Ag r²SCAN+rVV10's error is 32%, which would miss. The 31 on bare oxides and graphite were 18% off, which passes (rev-vdW-DF2 was 29% off, and misses). The 20 prefactors of desorption were 1.5 decades off, mostly too high, which only just passes, but is no better than guessing one value for all. The 16 free-energy barriers to a first reaction on metals were 26% off, mostly too low, which misses (rev-vdW-DF2 was 26% off, mostly too low, and misses). The 14 free-energy barriers to a layer's decomposition on metals were 51% off, mostly too high, which misses, and is no better than guessing one value for all (rev-vdW-DF2 was 50% off, and misses). The worst was four times too high, in a perfect layer that left its fragments no free site, and 3 more layers gave no value. The 10 chances that a precursor reacts at a collision were 4.2 decades off, too high in 8, which misses, and is no better than guessing one value for all (rev-vdW-DF2 was 4.0 decades off, too high in 8, and misses). About half of those references are our estimates from the dose that saturates a face, whereas the calculation is for its best site. The 12 chances that H₂ or CH₄ reacts at a collision with a metal were 1.6 decades off, too high in 12, which passes (rev-vdW-DF2 was 1.0 decades off, too high in 10, and passes). The 43 full layers' densities were 27% off, which misses. On metals the outcome was right for 42 of 43 molecules that react on heating, and 18 of 27 that leave whole, which misses. Another 5 of its slowest cases hadn't ended. No rate was checked for a precursor of Mo, Ru or Hf, on a native oxide, or for any precursor on a layer.", "Of 30 random early layers that were searched again, twice as hard and from another seed, 28 (nine on conductors) were compared in r²SCAN+rVV10, as the other two had since been given another form. The full layer's count changed in 10 (36%), by one molecule in seven and by two in three, so its density is rough. At the same coverage the mean energy of adding moved by 0.05 eV on average (4% of its mean size), either way. The first molecule's moved by over 0.1 eV in five, and by 0.69 eV (32%) at most.", "Every molecule takes one form, that of the first on the clean face, and counts only if it lies about as close to the face as that. Later reactions, such as further bonds to the face or cross-links, are left out, as are the barriers to adding each molecule. The cell holds a whole number of molecules, so the density comes in steps of 0.65 per nm². A real layer has disorder and gaps that so small a cell can't show.", "Energies are electronic ones, extrapolated to no smearing, with no zero-point, thermal or entropy terms and no spin–orbit coupling. They hold for this slab and coverage, and the slab's size wasn't varied for this case.", "These are calculated steps on ideal slabs, and no forecast of whether or where a film grows, even where the methods agree. A rule that we built on such steps called 22 of 50 published cases of selective deposition rightly (44%), where always saying “no selectivity” gets 25."], "coverages": {"about": "An energy of adding is the equation's, for each molecule that was added since the row before, and is negative where that is favourable. Heights are those of each molecule's top atom above the clean face's four highest heavy atoms. The hidden share and the widest opening (a circle's diameter) are of the molecules' van der Waals spheres, seen from straight above. The spacing is the mean distance to the nearest molecule's foot. Charges are Bader's, for each molecule's largest fragment. All but the energies are r²SCAN+rVV10's.", "in_order": [{"molecules": 0, "per_nm2": 0.0, "dipole_e_Å": 0.1, "work_function_eV": 4.76}, {"molecules": 1, "per_nm2": 0.7, "energy_of_adding_eV": {"r²SCAN+rVV10": -2.46, "rev-vdW-DF2": -2.28, "optB88-vdW": -2.1, "RPBE": -0.76}, "bonds_to_the_face": {"C–Mo": {"for_each_molecule": 8.0, "mean_Å": 2.41}, "N–Mo": {"for_each_molecule": 1.0, "mean_Å": 2.05}}, "heights_Å": [2.9], "spacing_Å": 13.0, "hidden_share": 0.21, "widest_opening_Å": 8.8, "charge_e": -1.32, "dipole_e_Å": 0.39, "work_function_eV": 4.41}, {"molecules": 2, "per_nm2": 1.3, "bonds_to_the_face": {"C–Mo": {"for_each_molecule": 5.5, "mean_Å": 2.37}, "N–Mo": {"for_each_molecule": 2.5, "mean_Å": 2.29}}, "heights_Å": [2.9, 5.0], "spacing_Å": 5.6, "hidden_share": 0.34, "widest_opening_Å": 7.5, "charge_e": -1.23, "dipole_e_Å": 0.94, "work_function_eV": 3.76}, {"molecules": 3, "per_nm2": 2.0, "bonds_to_the_face": {"C–Mo": {"for_each_molecule": 3.0, "mean_Å": 2.33}, "N–Mo": {"for_each_molecule": 2.7, "mean_Å": 2.32}}, "heights_Å": [4.8, 5.0, 5.0], "spacing_Å": 5.3, "hidden_share": 0.44, "widest_opening_Å": 6.3, "charge_e": -0.97, "dipole_e_Å": 1.34, "work_function_eV": 3.3}, {"molecules": 4, "per_nm2": 2.6, "bonds_to_the_face": {"C–Mo": {"for_each_molecule": 3.0, "mean_Å": 2.33}, "N–Mo": {"for_each_molecule": 2.8, "mean_Å": 2.33}}, "heights_Å": [4.8, 5.0, 5.0, 5.0], "spacing_Å": 5.2, "hidden_share": 0.58, "widest_opening_Å": 4.6, "charge_e": -1.0, "dipole_e_Å": 1.57, "work_function_eV": 3.01}, {"molecules": 5, "per_nm2": 3.3, "bonds_to_the_face": {"C–Mo": {"for_each_molecule": 4.0, "mean_Å": 2.35}, "N–Mo": {"for_each_molecule": 2.4, "mean_Å": 2.3}}, "heights_Å": [2.9, 4.9, 5.0, 5.0, 5.0], "spacing_Å": 4.4, "hidden_share": 0.77, "widest_opening_Å": 3.4, "charge_e": -1.1, "dipole_e_Å": 1.61, "work_function_eV": 2.95}, {"molecules": 6, "per_nm2": 3.9, "bonds_to_the_face": {"C–Mo": {"for_each_molecule": 3.0, "mean_Å": 2.32}, "N–Mo": {"for_each_molecule": 2.7, "mean_Å": 2.31}}, "heights_Å": [4.9, 4.9, 5.0, 5.0, 5.0, 5.0], "spacing_Å": 3.9, "hidden_share": 0.85, "widest_opening_Å": 1.3, "charge_e": -1.02, "dipole_e_Å": 1.83, "work_function_eV": 2.7}, {"molecules": 7, "per_nm2": 4.6, "is": "the full layer", "bonds_to_the_face": {"C–Mo": {"for_each_molecule": 2.7, "mean_Å": 2.32}, "N–Mo": {"for_each_molecule": 2.3, "mean_Å": 2.28}}, "heights_Å": [4.8, 5.0, 5.0, 5.0, 5.1, 5.2, 5.5], "spacing_Å": 3.5, "hidden_share": 0.93, "widest_opening_Å": 1.1, "charge_e": -0.95, "dipole_e_Å": 1.92, "work_function_eV": 2.59}, {"molecules": 8, "per_nm2": 5.2, "is": "one more than the full layer", "bonds_to_the_face": {"C–Mo": {"for_each_molecule": 2.1, "mean_Å": 2.29}, "N–Mo": {"for_each_molecule": 1.9, "mean_Å": 2.27}}, "heights_Å": [4.8, 4.8, 5.1, 5.1, 5.3, 5.4, 5.5, 5.5], "spacing_Å": 3.9, "hidden_share": 0.99, "widest_opening_Å": 0.3, "charge_e": -0.86, "dipole_e_Å": 1.91, "work_function_eV": 2.59}]}, "full_layer": {"criterion": "By our own criterion the layer is full once further molecules would each gain over 2.0 eV less than the first, on average. That is, roughly and within bounds of our own, how much more weakly a molecule could bind and still be taken up and stay at 200 °C.", "molecules": 7, "per_nm2": 4.6, "count_by_each_method_among_the_listed_coverages": {"r²SCAN+rVV10": 7, "rev-vdW-DF2": 7, "optB88-vdW": 7, "RPBE": 6}}, "values": [{"quantity": "the energy of adding the first molecule", "eV": {"r²SCAN+rVV10": -2.46, "rev-vdW-DF2": -2.28, "optB88-vdW": -2.1, "RPBE": -0.76}, "agreement": "The slab's 3 methods with dispersion agree on the sign, and span 0.36 eV, or 15% of r²SCAN+rVV10's value. RPBE, without dispersion, has the same sign as r²SCAN+rVV10."}, {"quantity": "the mean energy of adding a molecule, up to the full layer", "eV": {"r²SCAN+rVV10": -1.91, "rev-vdW-DF2": -1.75, "optB88-vdW": -1.75, "RPBE": -0.28}, "agreement": "The slab's 3 methods with dispersion agree on the sign, and span 0.16 eV, or 8% of r²SCAN+rVV10's value. RPBE, without dispersion, has the same sign as r²SCAN+rVV10."}], "notes": ["On a 3×3 mesh of k-points, r²SCAN+rVV10 moves the first molecule's energy by +0.01 eV (0%).", "On a 3×3 mesh of k-points, r²SCAN+rVV10 moves the full layer's mean energy by +0.00 eV (0%)."], "structure": {"about": "The full layer as r²SCAN+rVV10 relaxed it, in Å, without the hydrogens on carbon. The vacuum lies along +z.", "cell_in_the_plane": [[12.96, 0.0], [-6.1, 11.86]], "molecules": ["C 0.26 -2.72 17.07; C -0.37 -2.68 15.84; C 0.37 -2.53 14.65; N 1.73 -2.39 14.76; C 2.34 -2.39 15.95; C 1.64 -2.57 17.13", "C 4.03 4.98 16.79; C 3.55 4.30 15.71; C 4.05 4.46 14.38; N 5.11 5.42 14.25; C 5.58 6.08 15.36; C 5.09 5.90 16.61", "C -1.32 3.32 16.71; C -1.85 2.92 15.52; C -1.31 3.32 14.26; N -0.19 4.22 14.29; C 0.31 4.61 15.52; C -0.20 4.18 16.71", "C 3.35 10.08 16.63; C 3.30 10.72 15.42; C 2.81 10.08 14.24; N 2.38 8.72 14.36; C 2.51 8.08 15.57; C 2.95 8.72 16.70", "C -2.66 6.55 16.63; C -2.07 6.76 15.41; C -2.64 6.26 14.20; N -3.84 5.50 14.31; C -4.38 5.28 15.55; C -3.84 5.78 16.70", "C 1.31 0.53 16.52; C 0.59 0.81 15.39; C 1.20 1.42 14.25; N 2.57 1.77 14.36; C 3.30 1.36 15.46; C 2.70 0.78 16.54", "C 0.62 12.55 16.68; C 0.98 13.11 15.49; C 0.72 12.47 14.23; N 0.00 11.24 14.28; C -0.27 10.67 15.51; C 0.00 11.28 16.69"], "atoms_of_the_face_that_they_are_bonded_to": "Mo 6.06 6.49 12.59; Mo 4.21 11.33 12.62; Mo 3.80 8.68 12.61; Mo 3.40 5.87 12.61; Mo 8.02 1.63 12.63; Mo 1.53 10.83 12.66; Mo 1.15 8.01 12.68; Mo 0.79 5.39 12.65; Mo 5.74 3.79 12.64; Mo 5.37 1.07 12.54; Mo -1.15 10.23 12.64; Mo -1.51 7.56 12.62; Mo -1.83 4.83 12.63; Mo 3.17 3.20 12.77; Mo 2.63 0.51 12.58; Mo -3.74 9.76 12.71; Mo 8.77 7.01 12.58; Mo 8.37 4.30 12.64; Mo 0.34 2.66 12.70; Mo -0.01 -0.04 12.63; Mo 6.45 9.13 12.66; Mo 10.68 2.14 12.64"}, "run_times": ["search for a layer's packing with the learned potential PET-MAD and D3(BJ), 10 runs (98 to 188 atoms): 225 to 721 s each on 32 vCPUs (AMD EPYC, Intel Xeon).", "r²SCAN+rVV10 relaxation, with the learned potential PET-MAD choosing the steps, 3 runs (88 to 148 atoms): 90 to 577 s each on 16 vCPUs (AMD EPYC, Intel Xeon).", "r²SCAN+rVV10 single point, with a search for lower electronic states, 12 runs (88 to 168 atoms): 691 to 3,702 s each on 16 vCPUs (AMD EPYC, Intel Xeon).", "anneals by molecular dynamics, and relaxations with a learned potential, and not DFT, 8 runs (98 to 168 atoms): 55 to 218 s each on one shared H100.", "r²SCAN+rVV10 start of a relaxation, with the learned potential PET-MAD choosing the steps, 40 runs (98 to 168 atoms): 120 to 1,433 s each on 16 vCPUs (AMD EPYC, Intel Xeon).", "r²SCAN+rVV10 relaxation of a molecule in the DFT code, with the learned potential PET-MAD choosing the steps, 2 runs (2 to 11 atoms): 13 to 25 s each on 8 vCPUs (AMD EPYC).", "r²SCAN+rVV10 single point of a molecule in the DFT code, with a search for lower electronic states, 2 runs (2 to 11 atoms): 14 to 45 s each on 8 vCPUs (AMD EPYC).", "search for a layer's weakest molecule with the learned potential PET-MAD and D3(BJ) (158 atoms): 79 s on 16 vCPUs (Intel Xeon).", "rev-vdW-DF2 single point, with a search for lower electronic states, 10 runs (88 to 168 atoms): 356 to 1,302 s each on 16 vCPUs (AMD EPYC, Intel Xeon).", "optB88-vdW single point, with a search for lower electronic states, 10 runs (88 to 168 atoms): 446 to 1,925 s each on 16 vCPUs (AMD EPYC, Intel Xeon).", "RPBE single point, with a search for lower electronic states, 10 runs (88 to 168 atoms): 460 to 1,612 s each on 16 vCPUs (AMD EPYC, Intel Xeon).", "rev-vdW-DF2 single point of a molecule in the DFT code, with a search for lower electronic states, 2 runs (2 to 11 atoms): 14 to 37 s each on 8 vCPUs (AMD EPYC).", "optB88-vdW single point of a molecule in the DFT code, with a search for lower electronic states, 2 runs (2 to 11 atoms): 14 to 38 s each on 8 vCPUs (AMD EPYC).", "RPBE single point of a molecule in the DFT code, with a search for lower electronic states, 2 runs (2 to 11 atoms): 7 to 21 s each on 8 vCPUs (AMD EPYC).", "r²SCAN+rVV10 single point, with a search for lower electronic states, 2 runs (98 to 158 atoms): 1,684 to 2,330 s each on 32 vCPUs (Intel Xeon)."]}